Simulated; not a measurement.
{"formula": "Ti6Nb3Zn", "space_group": "P2_1/m", "property": "magnetic ground state among collinear orders", "method": {"name": "r²SCAN", "program": "dft", "known_error": "On metals with no moment on V to Ni or in an f shell in our tests, it told rightly whether a magnet has a net moment or is an antiferromagnet in 4 of 7, gave moments to 7 of 18 that have no magnetic order, and made weak magnets' moments several times too large. Its competing phases and elements may have used any of our builds. Put on one zero, their energies agreed within 0.13 meV per atom in nine of ten, but about one magnetic run in fifty ended in another state."}, "notes": ["The moments are spins alone, and a site's is that within a sphere whose radius is about 0.4 of its atom's shortest bond.", "A label such as Ti1 counts that element's sites, in the structure's order.", "r²SCAN can give a metal moments that are too large, or that the real one lacks, and can choose the wrong order."], "caution": "Some of these results are doubtful; see the notes after them.", "structure": {"cell": {"a": 7.882, "b": 4.636, "c": 9.912, "beta": 107.66}, "sites": [["Ti", "2e", 0.0444, 0.25, 0.4028], ["Ti", "2e", 0.2534, 0.25, 0.9975], ["Ti", "2e", 0.3441, 0.25, 0.3066], ["Ti", "2e", 0.4425, 0.25, 0.6103], ["Ti", "2e", 0.6457, 0.25, 0.1964], ["Ti", "2e", 0.8599, 0.25, 0.8055], ["Nb", "2e", 0.1538, 0.25, 0.7051], ["Nb", "2e", 0.7342, 0.25, 0.4997], ["Nb", "2e", 0.9525, 0.25, 0.103], ["Zn", "2e", 0.5585, 0.25, 0.8964]], "relaxed_in": "r²SCAN", "starting_structure": "a calculated one from the Alexandria database"}, "values": {"magnetic_order": "antiferromagnetic", "kind_of_order_is_decided_in_this_method": true, "net_moment_μB_per_formula_unit": 0.0, "site_moments_μB": {"Ti1": [0.86, -0.86], "Ti2": [0.78, -0.78], "Ti3": [0.3, -0.3], "Ti4": [0.77, -0.77], "Ti5": [0.81, -0.81], "Ti6": [0.86, -0.86]}, "list_of_orders": [{"order": "the ground state's order (spins opposed in all of the Ti1–Ti3 pairs at 2.80 Å, none of the Ti3–Ti4 pairs at 2.84 Å, all of the Ti3–Ti5 pairs at 2.90 Å and all of the Ti2–Ti6 pairs at 3.11 Å)", "energy_meV_per_magnetic_atom": -29}, {"order": "spins opposed in all of the Ti1–Ti3 pairs at 2.80 Å, all of the Ti3–Ti4 pairs at 2.84 Å, none of the Ti3–Ti5 pairs at 2.90 Å and all of the Ti2–Ti6 pairs at 3.11 Å", "energy_meV_per_magnetic_atom": -13.1}, {"order": "spins opposed in all of the Ti1–Ti3 pairs at 2.80 Å, none of the Ti3–Ti4 pairs at 2.84 Å, none of the Ti3–Ti5 pairs at 2.90 Å and all of the Ti2–Ti6 pairs at 3.11 Å (0.2 to 0.6 μB on Ti)", "energy_meV_per_magnetic_atom": 0}]}, "ground_state": {"method": "r²SCAN", "program": "dft", "energy_above_hull_meV_per_atom": 59}, "notes_on_the_results": {"notes": ["By their coarse meshes of k-points, the list's energies can be several meV off.", "Spins are opposed in all of the Ti2–Ti6 pairs at 3.11 Å and in none of the Ti2–Ti5 pairs at 3.12 Å.", "This is the lowest state found from 64 collinear starts. The list's distances and energies, per magnetic atom, are from rougher runs with fewer k-points, on one structure close to the final one. With the two compared states relaxed and with the full k-points, this state lies 20 meV per magnetic atom below the state that parallel spins led to. Some spins of a parallel start turned over by themselves, so there is no relaxed parallel state to compare with. The list leaves out further states, from +0.1 up. The atoms that count as magnetic here are 5/6 of the Ti."]}}